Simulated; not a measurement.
{"formula": "PrCuIn", "space_group": "P-62m", "property": "shifts of the vibrations at Γ with pressure", "method": {"name": "harmonic modes at Γ, from force constants by perturbation theory in r²SCAN, in cells with 2% less and more volume, with the shape and atoms relaxed", "program": "Our DFT code, with our own scripts for the modes and their slopes", "known_error": "In our only test on a metal, Sb, the slope was nearly twice the measured one, while in 14 insulators without moments, half of 62 measured slopes, all under 10 cm⁻¹ per GPa, were met within 0.4."}, "notes": ["A Grüneisen parameter is −d ln ν/d ln V, and a slope is that times the frequency over the bulk modulus, both at zero pressure and 0 K.", "In our tests, two codes' Grüneisen parameters differed by up to 0.15 for lines above 170 cm⁻¹, and mostly by up to 0.4 for those from 90 to 150, and none under 90 was compared. For a line near 90 cm⁻¹ that pressure softens fast, they were −5.9 and −4.4.", "In our tests on 20 non-magnetic metals in r²SCAN, 1.5 times the k-points along each axis changed the highest line's Grüneisen parameter by 3% or less in 18, and by 10 and 14% in the other two.", "The k-points can move a metal's low modes far: in our tests a denser mesh raised one by half in one metal, and made a large imaginary one real in another.", "Our tests of these vibrations against measurement had no crystal with a partly filled 4f shell in the core.", "The remaining notes are on the crystal's structure and ground state.", "Pr is calculated as trivalent, with its 4f electrons held in the core, so their moment and levels are left out. Its PAW file is pslibrary's, regenerated with an added f projector that was set by agreement with VASP."], "caution": "Some of these results are doubtful; see the notes after them.", "values": {"highest_mode_slope_cm-1_per_GPa": 5.0, "highest_mode_gruneisen_parameter": 2.2, "least_gruneisen_parameter_of_modes_from_50_cm-1": 1.4, "modes": [{"frequency_cm-1": 79, "symmetry": "A2′", "allowed_in": "neither Raman nor infrared", "gruneisen_parameter": 1.6, "slope_cm-1_per_GPa": 1.7, "kinetic_energy_and_motion": "In 72%, Pr 28%"}, {"frequency_cm-1": 80, "symmetry": "E′", "allowed_in": "Raman and infrared", "gruneisen_parameter": 1.5, "slope_cm-1_per_GPa": 1.6, "kinetic_energy_and_motion": "Pr 62%, Cu 22%, In 16%"}, {"frequency_cm-1": 81, "symmetry": "E″", "allowed_in": "Raman", "gruneisen_parameter": 2.1, "slope_cm-1_per_GPa": 2.4, "kinetic_energy_and_motion": "Pr 92%"}, {"frequency_cm-1": 84, "symmetry": "A1′", "allowed_in": "Raman", "gruneisen_parameter": 1.8, "slope_cm-1_per_GPa": 2.1, "kinetic_energy_and_motion": "Pr 81%, In 19%"}, {"frequency_cm-1": 102, "symmetry": "A2″", "allowed_in": "infrared", "gruneisen_parameter": 1.6, "slope_cm-1_per_GPa": 2.2, "kinetic_energy_and_motion": "Cu 49%, In 35%, Pr 16%"}, {"frequency_cm-1": 103, "symmetry": "E′", "allowed_in": "Raman and infrared", "gruneisen_parameter": 1.4, "slope_cm-1_per_GPa": 2.0, "kinetic_energy_and_motion": "In 68%, Cu 28%"}, {"frequency_cm-1": 105, "symmetry": "E″", "allowed_in": "Raman", "gruneisen_parameter": 2.0, "slope_cm-1_per_GPa": 2.9, "kinetic_energy_and_motion": "In 92%"}, {"frequency_cm-1": 116, "symmetry": "A1″", "allowed_in": "neither Raman nor infrared", "gruneisen_parameter": 1.8, "slope_cm-1_per_GPa": 2.9, "kinetic_energy_and_motion": "Cu 100%"}, {"frequency_cm-1": 122, "symmetry": "E′", "allowed_in": "Raman and infrared", "gruneisen_parameter": 1.9, "slope_cm-1_per_GPa": 3.2, "kinetic_energy_and_motion": "Cu 59%, Pr 34%"}, {"frequency_cm-1": 125, "symmetry": "E′", "allowed_in": "Raman and infrared", "gruneisen_parameter": 2.1, "slope_cm-1_per_GPa": 3.6, "kinetic_energy_and_motion": "Cu 88%"}, {"frequency_cm-1": 125, "symmetry": "A2″", "allowed_in": "infrared", "gruneisen_parameter": 2.3, "slope_cm-1_per_GPa": 4.0, "kinetic_energy_and_motion": "Cu 60%, Pr 38%"}, {"frequency_cm-1": 135, "symmetry": "E′", "allowed_in": "Raman and infrared", "gruneisen_parameter": 2.3, "slope_cm-1_per_GPa": 4.2, "kinetic_energy_and_motion": "Cu 65%, In 35%"}, {"frequency_cm-1": 137, "symmetry": "A1′", "allowed_in": "Raman", "gruneisen_parameter": 2.3, "slope_cm-1_per_GPa": 4.5, "kinetic_energy_and_motion": "In 81%, Pr 19%"}, {"frequency_cm-1": 138, "symmetry": "E′", "allowed_in": "Raman and infrared", "gruneisen_parameter": 2.0, "slope_cm-1_per_GPa": 3.8, "kinetic_energy_and_motion": "Pr 50%, In 32%, Cu 18%"}, {"frequency_cm-1": 142, "symmetry": "A2′", "allowed_in": "neither Raman nor infrared", "gruneisen_parameter": 1.6, "slope_cm-1_per_GPa": 3.1, "kinetic_energy_and_motion": "Pr 72%, In 28%"}, {"frequency_cm-1": 167, "symmetry": "A2″", "allowed_in": "infrared", "gruneisen_parameter": 2.2, "slope_cm-1_per_GPa": 5.0, "kinetic_energy_and_motion": "Cu 71%, In 27%"}], "bulk_modulus_GPa": 72, "percent_change_of_axes_for_1_percent_of_volume": {"a": 0.38, "c": 0.25}}, "structure": {"cell": {"a": 7.534, "c": 4.183}, "sites": [["Pr", "3f", 0.4144, 0, 0], ["Cu", "1a", 0, 0, 0], ["Cu", "2d", "1/3", "2/3", 0.5], ["In", "3g", 0.7558, 0, 0.5]], "relaxed_in": "r²SCAN", "starting_structure": "a calculated one from the Materials Project"}, "ground_state": {"method": "r²SCAN", "program": "our DFT code", "energy_above_hull_meV_per_atom": 0, "magnetic_order_without_4f_moments": "none"}, "notes_on_the_results": {"notes": ["If it's really a metal, free electrons largely hide the infrared lines.", "A separate calculation of its harmonic spectrum, by frozen waves, found no imaginary mode at its own wavevectors."]}, "run_times": {"this_property": ["Our DFT code, r²SCAN relaxation in a fixed cell, 7 runs (9 atoms, 588 k-points): from 21 s (3 steps) to 27 s (2 steps) on 16 vCPUs, summing to 2.6 min.", "Our DFT code, r²SCAN DFPT Γ-point phonons with their ground state, 3 runs (9 atoms, 588 k-points): 20 to 25 min each on 16 vCPUs (Intel Xeon), summing to 68 min.", "Together these used 19 vCPU-hours."]}}